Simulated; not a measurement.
{"formula": "C8H7Co2O6P", "space_group": "Cc", "property": "orbital make-up of the electronic states", "method": {"name": "r²SCAN+rVV10, with Löwdin's projections of the states", "program": "our DFT code", "known_error": "In our tests on 61 crystals, our DFT code and VASP agreed within 0.05 eV on a centre and 1 point on a share nine times in ten, but another choice of orbitals often changes a share by 10 to 60% of itself, and typically moves a centre by 0.1 eV, or by 0.3 for an early metal's d and 0.7 for a metal's p."}, "notes": ["Our DFT code projects the states on free atoms' orbitals, made orthogonal by Löwdin's method, and our own script averages over energy, so counts and shares are approximate.", "A shell's centre is the mean energy of the middle 80% of its filled states, over all its element's atoms, and its marks are the means around their 10% and 90% points. Its count includes its share of the bonds, so a formally empty shell has one too.", "What a shell has below the lowest energy that is counted, as in the 2s bands of N, O and F, is left out, so its count can be short.", "Energies are from the valence-band top, and states are counted down to −12 eV. A shell may have gaps between its marks, so its centre is a mean and needn't be a level. Weight in a distant band can pull a mark far out, and the centre too.", "The shares of the highest filled and the lowest empty state are means over any states that are degenerate with them. Those within 0.3 eV can differ, since a flatter band nearby can outweigh that state.", "The rest of the states lies in shells that aren't named, such as most elements' outer s, or in no orbital, as between the atoms. Most metals' empty p shells aren't projected on, so their neighbours' counts and shares take in part of that weight.", "The remaining notes are on the crystal's structure and ground state.", "Without a U, the gap in r²SCAN+rVV10 of a compound with moments on an open d shell can be several times too narrow.", "r²SCAN+rVV10 can choose the wrong magnetic order, or give one to a crystal that really has none."], "values": {"filled_shells": {"Co 3d": {"electrons_per_atom": 7.2, "centre_eV": -2.22, "lower_mark_eV": -5.5, "upper_mark_eV": -0.3}, "H 1s": {"electrons_per_atom": 0.6, "centre_eV": -6.53, "lower_mark_eV": -9.8, "upper_mark_eV": -4.0}, "C 2p": {"electrons_per_atom": 2.6, "centre_eV": -5.67, "lower_mark_eV": -9.5, "upper_mark_eV": -2.2}, "P 3p": {"electrons_per_atom": 1.2, "centre_eV": -6.79, "lower_mark_eV": -8.4, "upper_mark_eV": -3.4}, "O 2p": {"electrons_per_atom": 5.0, "centre_eV": -5.0, "lower_mark_eV": -8.5, "upper_mark_eV": -2.1}}, "shares_within_0.3_eV_of_the_valence_band_top_percent": {"Co 3d": 89, "O 2p": 9, "C 2p": 1, "the rest": 1}, "shares_within_0.3_eV_of_the_conduction_band_bottom_percent": {"Co 3d": 92, "O 2p": 4, "C 2p": 2, "the rest": 2}, "shares_of_the_highest_filled_state_percent": {"Co 3d": 92, "O 2p": 6, "C 2p": 2}, "shares_of_the_lowest_empty_state_percent": {"Co 3d": 88, "C 2p": 5, "O 2p": 5, "the rest": 2}}, "structure": {"cell": {"a": 7.314, "b": 23.759, "c": 5.302, "beta": 93.14}, "sites": [["Co", "4a", 0, 0.008, 0], ["Co", "4a", 0.091, 0.4642, 0.3916], ["H", "4a", 0.1438, 0.3351, 0.9332], ["H", "4a", 0.1722, 0.2732, 0.559], ["H", "4a", 0.2525, 0.2003, 0.1148], ["H", "4a", 0.2678, 0.1209, 0.708], ["H", "4a", 0.265, 0.4395, 0.7783], ["H", "4a", 0.3888, 0.1627, 0.4988], ["H", "4a", 0.4809, 0.2566, 0.3994], ["C", "4a", 0.1042, 0.1575, 0.3948], ["C", "4a", 0.1181, 0.1928, 0.1856], ["C", "4a", 0.2773, 0.1325, 0.5105], ["C", "4a", 0.2762, 0.3262, 0.8619], ["C", "4a", 0.2925, 0.2916, 0.6548], ["C", "4a", 0.3883, 0.3944, 0.1823], ["C", "4a", 0.4282, 0.3528, 0.9813], ["C", "4a", 0.4651, 0.2824, 0.5653], ["P", "4a", 0.3428, 0.0698, 0.3421], ["O", "4a", 0.0137, 0.0692, 0.7416], ["O", "4a", 0.1637, 0.0361, 0.2821], ["O", "4a", 0.2337, 0.3948, 0.2719], ["O", "4a", 0.2797, 0.4777, 0.7193], ["O", "4a", 0.4333, 0.0861, 0.1024], ["O", "4a", 0.4681, 0.035, 0.5263]], "relaxed_in": "r²SCAN+rVV10", "starting_structure": "a measured one from the Crystallography Open Database"}, "ground_state": {"method": "r²SCAN+rVV10", "program": "our DFT code", "energy_above_hull_meV_per_atom": 150, "magnetic_order": "ferrimagnetic"}, "run_times": {"this_property": ["Our DFT code, r²SCAN+rVV10 single point with density of states (48 atoms, 80 k-points, 704-point k-mesh for the density of states, spin-polarised): 13 min on 16 vCPUs (AMD EPYC)."]}}